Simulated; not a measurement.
{"title": "Selective deposition: binding and first reactions of MoO₂(acac)₂ [bis(acetylacetonato)dioxomolybdenum] on Cu₂O(100) with 5.6 bridging OH per nm² (a model of copper's native oxide)", "notation": "A star marks what is bound to the surface. acac is acetylacetonato.", "series": [{"series": "Selective deposition: MoO₂(acac)₂ [bis(acetylacetonato)dioxomolybdenum] on each surface", "what_changes": "the surface"}, {"series": "Selective deposition: each precursor on Cu₂O(100) with 5.6 bridging OH per nm² (a model of copper's native oxide)", "what_changes": "the precursor"}], "method": {"slab": "The slab was cut from the bulk crystal, with 4 planes of Cu, and an H on each outer O of both sides, so that every Cu is Cu(I) with two bonds. The whole slab was relaxed, and its lower half then held. Three anneals of 1.5 ps from 550 K in r²SCAN+rVV10 found no lower form. For this record DFT relaxed all but the 56 held atoms of the slab's 120 (Cu₆₄H₁₆O₄₀), in a periodic cell of 11.96 by 11.96 Å at 90° (1.43 nm²) that is 32.5 Å high.", "dft": "Plane-wave PAW DFT, with a cutoff of 540 eV (around which the plane waves fade out), the Γ point alone, Gaussian smearing of 0.01 eV and a dipole correction. Each gas is one molecule in a box, at the same cutoff. Structures were converged on r²SCAN+rVV10's own forces, to 0.03 eV/Å unless a doubt says otherwise, by our optimiser, in which a learned potential only chooses the next point. Each energy is then a single point with a search for lower electronic states, magnetic ones included. The values in HSE06-D3(BJ), optB88-vdW and rev-vdW-DF2 are such single points on r²SCAN+rVV10's structures, and not those methods' own minima or saddles. The values on a finer k-mesh are single points on the same structures. ωB97M-V was run only where r²SCAN+rVV10 gives the slab a gap of over 1.2 eV in all the states concerned.", "search_for_poses": "Poses of the whole molecule were proposed by the learned potential PET-MAD-S 1.6.0 and another learned potential, from 240 starts and by brief heating. DFT relaxed 6 of the lowest. The bound state is the lowest that stayed whole, of those and of the reactions' own starts, and a lower one may exist.", "search_for_reactions": "The sorts of reaction were chosen by rule, from the molecule's groups and the face's sites. Each was searched with the potential PET-MAD (PET-MAD-S 1.6, learned from r²SCAN without spin), with D3(BJ) added, from many docked starts at a few sites of each kind and from the lowest poses, by climbing from half-made bonds and by driving them. A second search with a learned potential proposed further paths. DFT followed the likeliest paths of the likeliest sorts, going by their tops and by how firmly their products are held. A product is its own path's, and a lower one may lie at another site. A saddle has a negative curvature in DFT, and was followed down on both sides. No barrier was searched for between the gas, the bound state and a path's own start. A lower path, or another reaction altogether, may exist.", "warnings": "The optimiser's points go through the program's interface for dynamics, which can warn of a trajectory's energy whenever the search jumps to an unrelated structure. A real change of electronic state at a given structure shows against its single point, and is then listed as a doubt.", "states": "All of these are r²SCAN+rVV10's, unless a key names another method. An atom's number is its place in the cell, and a bonded neighbour is any atom within about 1.3 times the sum of the covalent radii, which at a saddle can be a mere contact. Energies count from the surface before the step, with any arriving gas far away. An imaginary wavenumber is from DFT's curvature along a direction that the optimiser's model gave, so its size is a lower limit. Atoms' moments are Hirshfeld's. A slab's gap and edges are those of the whole thin slab at its k-points, surface states and underside included, so they aren't the material's own. Where a molecule has no bound empty level, its LUMO is a state of its box. The dipole is the whole cell's, and is positive where its positive end is on top. Lists of vibrations hold the other atoms still, and so can give a smaller imaginary one. Positions are those of the molecule and the atoms that hold it, with the vacuum along +z."}, "known_errors": ["This method's transition states missed our check against measurements: r²SCAN+rVV10 put 18 of 19, mostly of small molecules on silicon and metals, lower against the gas than experiments do, and was off by 0.38 eV on average (76% of their mean size, or 3.7 decades in a rate at 250 °C), and rev-vdW-DF2 by 0.30 eV (59%). A second check judged r²SCAN+rVV10's mean errors by pass marks that we fixed beforehand. Its measurements are mostly of small molecules, and its desorptions mostly of weakly bound ones, near 200 K. The 55 free-energy barriers to desorption from metals were 22% off, mostly too high, which passes, but is no better than guessing one value for all (rev-vdW-DF2 was 30% off, mostly too low, and misses). Without Au and Ag r²SCAN+rVV10's error is 32%, which would miss. The 31 on bare oxides and graphite were 18% off, which passes (rev-vdW-DF2 was 29% off, and misses). The 20 prefactors of desorption were 1.5 decades off, mostly too high, which only just passes, but is no better than guessing one value for all. The 16 free-energy barriers to a first reaction on metals were 26% off, mostly too low, which misses (rev-vdW-DF2 was 26% off, mostly too low, and misses). The 14 free-energy barriers to a layer's decomposition on metals were 51% off, mostly too high, which misses, and is no better than guessing one value for all (rev-vdW-DF2 was 50% off, and misses). The worst was four times too high, in a perfect layer that left its fragments no free site, and 3 more layers gave no value. The 10 chances that a precursor reacts at a collision were 4.2 decades off, too high in 8, which misses, and is no better than guessing one value for all (rev-vdW-DF2 was 4.0 decades off, too high in 8, and misses). About half of those references are our estimates from the dose that saturates a face, whereas the calculation is for its best site. The 12 chances that H₂ or CH₄ reacts at a collision with a metal were 1.6 decades off, too high in 12, which passes (rev-vdW-DF2 was 1.0 decades off, too high in 10, and passes). The 43 full layers' densities were 27% off, which misses. On metals the outcome was right for 42 of 43 molecules that react on heating, and 18 of 27 that leave whole, which misses. Another 5 of its slowest cases hadn't ended. No rate was checked for a precursor of Mo, Ru or Hf, on a native oxide, or for any precursor on a layer.", "In r²SCAN+rVV10, 39 bound states moved by 0.02 eV on average (1% of the binding), and by 0.2 eV at most. The tops of 34 fastest reactions moved by 0.11 eV (11% of the barrier): four were lower by 0.1 to 0.5 eV, and three were higher, the worst by 0.8 and 1.2 eV. Once a slower reaction's top fell by 0.5 eV, which made it the fastest. Both searches share their potentials and their rules for sites, so they can miss the same path.", "Outside the rates, energies are electronic ones, extrapolated to no smearing, with no zero-point, thermal or entropy terms and no spin–orbit coupling. They hold for this slab and coverage, and the slab's size wasn't varied for this case.", "The face is one ideal slab, without steps, defects or impurities other than any that its description names, and it carries one such molecule in each cell.", "These are calculated steps on ideal slabs, and no forecast of whether or where a film grows, even where the methods agree. A rule that we built on such steps called 22 of 50 published cases of selective deposition rightly (44%), where always saying “no selectivity” gets 25."], "doubts": ["A real native oxide is disordered, can have Cu(II) at its top, and has the metal beneath it. This slab has none of those, and no Cu that lacks a bond.", "Some of these results are doubtful; see the notes after them."], "binding": {"value": {"quantity": "adsorption energy, which is negative where it binds. With its sign turned it's the barrier to desorption, if none lies in the way of adsorption", "eV": {"r²SCAN+rVV10": -1.7, "HSE06-D3(BJ)": -1.34, "optB88-vdW": -1.5, "rev-vdW-DF2": -1.15, "r²SCAN+rVV10 on a finer k-mesh": -1.66}, "agreement": "The slab's 4 methods with dispersion agree on the sign, and span 0.55 eV, or 32% of r²SCAN+rVV10's value."}, "relaxed_poses_above_the_lowest_in_r²SCAN+rVV10_eV": "0.00, 0.02, 0.03, 0.04, 0.10, 0.11. These are the relaxations' own energies, before any search for a lower magnetic state.", "held_by": "2 bonds between its O and the face's Cu and 4 hydrogen bonds between its O and the face's H", "shortest_distances_Å": {"its O to the face's Cu": 2.1, "its O to the face's H": 1.92}, "its_most_stretched_bond": "Mo–O, by 6%", "states": {"the surface alone": {"bonded_neighbours_Å": {"Cu88": "O73 1.84, O104 1.85", "Cu89": "O76 1.84, O97 1.85"}, "bader_charges_e": {"Cu88": 0.58, "Cu89": 0.59}, "gap_eV": {"r²SCAN+rVV10": 1.15, "HSE06-D3(BJ)": 2.39}, "band_edges_from_the_vacuum_eV": {"r²SCAN+rVV10": {"highest_filled": -4.16, "lowest_empty": -3.0}, "HSE06-D3(BJ)": {"highest_filled": -4.9, "lowest_empty": -2.51}}, "dipole_e_Å": 0.01}, "the free molecule": {"bonded_neighbours_Å": {"Mo121": "O122 1.69, O123 1.69, O130 2.01, O144 2.01, O140 2.22, O126 2.22", "O123": "Mo121 1.69"}, "bader_charges_e": {"Mo121": 2.76, "O123": -0.8}, "homo_lumo_gap_eV": {"r²SCAN+rVV10": 3.36, "HSE06-D3(BJ)": 4.21}}, "the bound molecule": {"bonded_neighbours_Å": {"Cu88": "O73 1.87, O104 1.88, O123 2.10, Cu72 2.79, Cu93 2.82", "Cu89": "O76 1.87, O97 1.87, O123 2.22", "Mo121": "O122 1.70, O123 1.79, O130 2.00, O144 2.05, O140 2.13, O126 2.24", "O123": "Mo121 1.79, Cu88 2.10, Cu89 2.22"}, "bader_charges_e": {"Cu88": 0.76, "Cu89": 0.72, "Mo121": 2.62, "O123": -0.97, "sum over the atoms from the gas": -0.46}, "gap_eV": {"r²SCAN+rVV10": 0.47, "HSE06-D3(BJ)": 1.12}, "dipole_e_Å": 0.69}}, "vibrations": {"method": "r²SCAN+rVV10, harmonic, with imaginary wavenumbers written as negative", "moving_atoms": "C10H18MoO6", "zero_point_energy_less_the_reactants_eV": 0.05, "wavenumbers_per_cm": [3596, 3587, 3550, 3475, 3202, 3190, 3151, 3147, 3142, 3138, 3100, 3079, 3076, 3065, 3034, 3013, 3008, 2997, 1596, 1581, 1555, 1526, 1479, 1472, 1467, 1463, 1456, 1452, 1443, 1441, 1404, 1394, 1383, 1378, 1376, 1364, 1295, 1287, 1208, 1203, 1054, 1045, 1043, 1042, 1037, 1033, 1025, 1024, 968, 964, 961, 959, 954, 951, 854, 811, 805, 803, 795, 737, 704, 691, 684, 672, 663, 659, 656, 638, 577, 562, 551, 548, 451, 444, 426, 409, 387, 355, 302, 294, 276, 262, 246, 239, 232, 225, 209, 193, 187, 184, 174, 155, 153, 134, 120, 107, 88, 87, 77, 73, 64, 56, 43, 40, 29]}, "positions_Å": "Cu72 -1.51 2.96 11.82; O73 0.04 5.88 12.94; O76 2.89 3.11 13.08; Cu88 -0.20 4.29 13.90; Cu89 3.20 4.69 14.04; Cu93 -3.01 4.50 13.73; O97 3.96 6.11 14.99; O104 -0.63 2.78 14.94; Mo121 1.05 5.35 16.91; O122 1.03 7.04 16.86; O123 1.33 4.84 15.22; C124 1.67 0.87 17.44; C125 2.01 2.33 17.38; O126 1.04 3.13 17.26; C127 3.36 2.75 17.48; C128 3.76 4.08 17.53; C129 5.19 4.45 17.75; O130 2.96 5.09 17.41; H131 1.23 0.57 16.48; H132 0.91 0.73 18.21; H133 2.53 0.24 17.63; H134 4.12 1.99 17.61; H135 5.26 5.08 18.65; H136 5.83 3.58 17.85; H137 5.54 5.06 16.91; C138 -0.03 4.46 21.11; C139 -0.21 4.59 19.63; O140 0.73 5.18 19.01; C141 -1.37 4.09 19.01; C142 -1.70 4.29 17.68; C143 -2.99 3.77 17.14; O144 -0.96 4.94 16.84; H145 0.12 5.45 21.54; H146 -0.88 3.97 21.59; H147 0.87 3.88 21.30; H148 -2.09 3.56 19.63; H149 -3.54 3.20 17.88; H150 -3.60 4.59 16.75; H151 -2.76 3.14 16.27"}, "notes_on_the_binding": ["HSE06-D3(BJ)'s values are less sure, since the program warned of the bound molecule (dispersion reference change).", "In HSE06-D3(BJ) the atoms' moments differ much from r²SCAN+rVV10's in the bound molecule."], "reactions": [{"sort": "exchange of its acac with the face's O–H", "equation": "O–H* + MoO₂(acac)₂ → O–MoO₂(acac)* + Hacac", "reacting_bonds": {"where_the_path's_search_began": "at an OH bonded to two Cu, with that group's own hydrogen, from a start that also touches an OH bonded to two Cu", "bonds_to_form": ["H119–O126", "Mo121–O103"], "bonds_to_break": ["O103–H119"], "pairs_that_the_search_drew_together": ["Mo121–O100"], "bonds_free_to_break_or_stay": ["Mo121–O126", "Mo121–O130"]}, "outcome": "One saddle was found on the path. DFT relaxed another start at this site to a minimum with the by-product still adsorbed, and that gives the products on the surface. No way to it was joined.", "doubts": ["Some of these results are doubtful; see the notes after them."], "values": [{"quantity": "barrier, from the bound molecule to the highest saddle", "eV": {"r²SCAN+rVV10": 0.72, "HSE06-D3(BJ)": 0.3, "optB88-vdW": 0.55, "rev-vdW-DF2": 0.59, "r²SCAN+rVV10 on a finer k-mesh": 0.69}, "agreement": "The slab's 4 methods with dispersion span 0.42 eV, or 58% of r²SCAN+rVV10's value."}, {"quantity": "energy of the highest saddle, from the reactants apart", "eV": {"r²SCAN+rVV10": -0.97, "HSE06-D3(BJ)": -1.04, "optB88-vdW": -0.95, "rev-vdW-DF2": -0.56, "r²SCAN+rVV10 on a finer k-mesh": -0.97}, "agreement": "The slab's 4 methods with dispersion agree on the sign, and span 0.48 eV, or 49% of r²SCAN+rVV10's value."}, {"quantity": "reaction energy with all the products on the surface, from the reactants apart", "eV": {"r²SCAN+rVV10": -1.6, "HSE06-D3(BJ)": -1.71, "optB88-vdW": -1.57, "rev-vdW-DF2": -1.25, "r²SCAN+rVV10 on a finer k-mesh": -1.58}, "agreement": "The slab's 4 methods with dispersion agree on the sign, and span 0.46 eV, or 29% of r²SCAN+rVV10's value."}, {"quantity": "reaction energy with the by-product in the gas, from the reactants apart", "eV": {"r²SCAN+rVV10": -0.83, "HSE06-D3(BJ)": -0.95, "optB88-vdW": -0.74, "rev-vdW-DF2": -0.61, "r²SCAN+rVV10 on a finer k-mesh": -0.82}, "agreement": "The slab's 4 methods with dispersion agree on the sign, and span 0.34 eV, or 41% of r²SCAN+rVV10's value."}, {"quantity": "desorption energy of the by-product, which includes the surface's relaxation afterwards, with no barrier searched for", "eV": {"r²SCAN+rVV10": 0.77, "HSE06-D3(BJ)": 0.76, "optB88-vdW": 0.84, "rev-vdW-DF2": 0.64, "r²SCAN+rVV10 on a finer k-mesh": 0.76}, "agreement": "The slab's 4 methods with dispersion agree on the sign, and span 0.20 eV, or 26% of r²SCAN+rVV10's value."}], "notes": ["Where two minima follow each other on the path, the saddle between them wasn't located. They can differ in conformation or in bonding.", "HSE06-D3(BJ)'s values are less sure, since the program warned of the saddle, intermediate 1 and the path's end (dispersion reference change)."], "states": [{"state": "the path's start", "is": "a minimum", "energy_eV": -1.19, "lengths_Å": {"H119–O126": 2.13, "Mo121–O103": 2.29, "O103–H119": 0.97, "Mo121–O100": 4.27, "Mo121–O126": 2.21, "Mo121–O130": 2.19}, "bonded_neighbours_Å": {"O100": "H116 0.98, Cu84 1.83, Cu92 1.85", "O103": "H119 0.97, Cu87 1.87, Cu95 1.88, Mo121 2.29", "H119": "O103 0.97", "Mo121": "O122 1.69, O123 1.72, O140 2.06, O130 2.19, O126 2.21, O144 2.28, O103 2.29", "O126": "C125 1.27, Mo121 2.21", "O130": "C128 1.28, Mo121 2.19"}, "bader_charges_e": {"O100": -1.19, "O103": -1.19, "H119": 0.6, "Mo121": 2.72, "O126": -1.22, "O130": -1.21, "sum over the atoms from the gas": -0.15}, "gap_eV": {"r²SCAN+rVV10": 1.06, "HSE06-D3(BJ)": 2.1}, "dipole_e_Å": 0.28}, {"state": "the saddle", "is": "a saddle", "energy_eV": -0.97, "lengths_Å": {"H119–O126": 1.83, "Mo121–O103": 2.2, "O103–H119": 0.98, "Mo121–O100": 4.11, "Mo121–O126": 2.83, "Mo121–O130": 2.08}, "angles_deg": {"O103–H119–O126": 133, "Mo121–O126–H119": 62, "H119–O103–Mo121": 99, "O126–Mo121–O103": 61, "O130–Mo121–O103": 79}, "imaginary_wavenumber_per_cm": 74, "bonded_neighbours_Å": {"O100": "H116 0.97, Cu84 1.84, Cu92 1.84", "O103": "H119 0.98, Cu95 1.87, Cu87 1.88, Mo121 2.20", "H119": "O103 0.98", "Mo121": "O122 1.69, O123 1.72, O140 2.07, O130 2.08, O103 2.20, O144 2.22", "O126": "C125 1.24", "O130": "C128 1.31, Mo121 2.08"}, "bader_charges_e": {"O100": -1.18, "O103": -1.22, "H119": 0.64, "Mo121": 2.7, "O126": -1.22, "O130": -1.23}, "gap_eV": {"r²SCAN+rVV10": 0.75, "HSE06-D3(BJ)": 1.7}, "dipole_e_Å": 0.19}, {"state": "intermediate 1", "is": "a minimum", "energy_eV": -1.55, "lengths_Å": {"H119–O126": 1.59, "Mo121–O103": 2.28, "O103–H119": 1.0, "Mo121–O100": 3.81, "Mo121–O126": 3.75, "Mo121–O130": 2.0}, "bonded_neighbours_Å": {"O100": "H116 0.97, Cu84 1.83, Cu92 1.86", "O103": "H119 1.00, Cu95 1.84, Cu87 1.91, Mo121 2.28", "H119": "O103 1.00", "Mo121": "O122 1.69, O123 1.74, O130 2.00, O144 2.08, O140 2.12, O103 2.28", "O126": "C125 1.24", "O130": "C128 1.32, Mo121 2.00"}, "bader_charges_e": {"O100": -1.17, "O103": -1.24, "H119": 0.65, "Mo121": 2.7, "O126": -1.24, "O130": -1.22}, "gap_eV": {"r²SCAN+rVV10": 0.66, "HSE06-D3(BJ)": 1.5}, "dipole_e_Å": 0.28}, {"state": "the path's end", "is": "a minimum", "energy_eV": -1.34, "lengths_Å": {"H119–O126": 1.06, "Mo121–O103": 2.06, "O103–H119": 1.42, "Mo121–O100": 3.86, "Mo121–O126": 3.62, "Mo121–O130": 2.15}, "bonded_neighbours_Å": {"O100": "H116 0.97, Cu84 1.83, Cu92 1.86", "O103": "Cu95 1.82, Cu87 1.87, Mo121 2.06", "H119": "O126 1.06", "Mo121": "O122 1.70, O123 1.74, O103 2.06, O144 2.07, O130 2.15, O140 2.15", "O126": "H119 1.06, C125 1.29", "O130": "C128 1.28, Mo121 2.15"}, "bader_charges_e": {"O100": -1.17, "O103": -1.19, "H119": 0.66, "Mo121": 2.68, "O126": -1.24, "O130": -1.25}, "gap_eV": {"r²SCAN+rVV10": 0.75, "HSE06-D3(BJ)": 1.57}, "dipole_e_Å": 0.3}, {"state": "the surface after the step", "is": "a minimum", "lengths_Å": {"Mo121–O103": 1.86, "Mo121–O100": 4.16}, "bonded_neighbours_Å": {"O100": "H116 0.96, Cu84 1.84, Cu92 1.85", "O103": "Cu87 1.83, Cu95 1.85, Mo121 1.86", "Mo121": "O122 1.69, O123 1.74, O103 1.86, O144 2.06, O140 2.15"}, "bader_charges_e": {"O100": -1.16, "O103": -1.1, "Mo121": 2.65}, "gap_eV": {"r²SCAN+rVV10": 1.02, "HSE06-D3(BJ)": 1.97}, "band_edges_from_the_vacuum_eV": {"r²SCAN+rVV10": {"highest_filled": -4.04, "lowest_empty": -3.02}, "HSE06-D3(BJ)": {"highest_filled": -4.7, "lowest_empty": -2.74}}, "dipole_e_Å": 0.09}, {"state": "the leaving gas", "is": "a molecule of C₅H₈O₂", "lengths_Å": {"H119–O126": 1.03}, "bonded_neighbours_Å": {"H119": "O126 1.03", "O126": "H119 1.03, C125 1.31", "O130": "C128 1.25"}, "bader_charges_e": {"H119": 0.65, "O126": -1.2, "O130": -1.2}, "homo_lumo_gap_eV": {"r²SCAN+rVV10": 4.04, "HSE06-D3(BJ)": 4.9}}, {"state": "the products together on the surface", "bonded_neighbours_Å": {"O100": "H116 0.98, Cu84 1.83, Cu92 1.84", "O103": "Cu87 1.84, Cu95 1.86, Mo121 1.86", "H119": "O126 1.01", "Mo121": "O122 1.70, O123 1.73, O103 1.86, O144 2.06, O140 2.18", "O126": "H119 1.01, C125 1.32", "O130": "C128 1.26"}, "bader_charges_e": {"O100": -1.19, "O103": -1.09, "H119": 0.65, "Mo121": 2.65, "O126": -1.2, "O130": -1.22}, "gap_eV": {"r²SCAN+rVV10": 1.04, "HSE06-D3(BJ)": 2.0}, "dipole_e_Å": 0.6}], "vibrations_at_its_top": {"method": "r²SCAN+rVV10, harmonic, with imaginary wavenumbers written as negative", "moving_atoms": "C10H17MoO7", "zero_point_energy_less_the_reactants_eV": 0.04, "wavenumbers_per_cm": [3459, 3454, 3316, 3198, 3179, 3153, 3141, 3127, 3126, 3099, 3090, 3089, 3078, 3027, 3017, 3006, 2998, 1657, 1591, 1562, 1552, 1478, 1474, 1473, 1468, 1465, 1458, 1453, 1441, 1412, 1396, 1382, 1373, 1370, 1364, 1320, 1261, 1196, 1193, 1049, 1044, 1039, 1038, 1034, 1029, 1026, 1025, 1002, 983, 976, 974, 948, 941, 928, 922, 878, 811, 806, 799, 794, 720, 685, 665, 659, 643, 574, 564, 545, 517, 508, 483, 448, 440, 425, 391, 377, 351, 329, 316, 306, 270, 262, 243, 211, 208, 191, 175, 165, 164, 148, 139, 119, 116, 110, 96, 92, 85, 76, 69, 63, 59, 45, 34, 32, -93]}, "positions_Å": {"the saddle": "Cu84 6.04 4.36 13.96; Cu87 9.06 1.50 13.73; Cu92 6.00 1.50 13.85; Cu95 9.17 -1.46 13.78; O100 5.95 2.90 15.06; O103 9.29 0.04 14.89; H116 6.73 2.72 15.62; H119 10.17 0.16 15.30; Mo121 8.10 -0.19 16.72; O122 7.83 -0.02 18.38; O123 6.63 -0.09 15.84; C124 12.36 2.13 18.04; C125 10.96 1.87 17.56; O126 10.73 0.84 16.91; C127 9.94 2.80 17.92; C128 8.67 2.78 17.40; C129 7.71 3.89 17.70; O130 8.21 1.88 16.57; H131 13.07 1.55 17.44; H132 12.45 1.80 19.08; H133 12.61 3.19 18.01; H134 10.21 3.63 18.55; H135 6.74 3.47 17.99; H136 8.09 4.54 18.48; H137 7.56 4.49 16.79; C138 11.40 -2.64 18.09; C139 9.98 -2.47 17.66; O140 9.74 -1.45 16.93; C141 9.00 -3.38 18.03; C142 7.72 -3.28 17.49; C143 6.77 -4.43 17.59; O144 7.31 -2.27 16.83; H145 11.47 -2.44 19.16; H146 11.74 -3.67 17.91; H147 12.04 -1.94 17.55; H148 9.27 -4.25 18.62; H149 7.01 -5.08 18.44; H150 5.74 -4.07 17.67; H151 6.85 -5.03 16.67", "the surface after the step": "Cu84 6.01 4.37 13.92; Cu87 8.93 1.47 13.78; Cu92 6.03 1.49 13.88; Cu95 9.05 -1.36 13.79; O100 5.93 2.93 15.05; O103 8.99 0.07 14.96; H116 6.65 2.90 15.70; Mo121 7.96 -0.44 16.42; O122 8.00 0.75 17.62; O123 6.36 -0.31 15.76; C138 11.66 -2.38 18.05; C139 10.25 -2.33 17.56; O140 9.83 -1.22 17.14; C141 9.43 -3.47 17.65; C142 8.08 -3.44 17.35; C143 7.23 -4.65 17.46; O144 7.45 -2.38 16.93; H145 11.67 -2.08 19.10; H146 12.08 -3.39 17.98; H147 12.28 -1.68 17.49; H148 9.85 -4.40 18.00; H149 7.75 -5.47 17.96; H150 6.31 -4.40 17.99; H151 6.96 -4.99 16.45"}, "notes_on_the_results": {"doubts": ["O103–H119 parted between intermediate 1 and the path's end, where no saddle was located, so the saddles given are those of other parts of the step.", "Another proposed path, which might be lower, came to nothing in DFT. The path has a hump, at which no saddle was found.", "In the saddle the molecule comes within 2.6 Å of its periodic image, so the values are those of a crowded layer.", "The relaxation of the path's end ran out of steps, with a largest force of 0.08 eV/Å."]}}, {"sort": "addition of the face's O–H to its oxo ligand", "equation": "O–H* + MoO₂(acac)₂ → O–MoO(OH)(acac)₂*", "outcome": "The path that DFT followed, whose products are given, has its saddle 0.25 eV higher in r²SCAN+rVV10. Another proposed top converged to a lower conformer of that saddle, at the same site or an equivalent one. It wasn't followed down, and is given as an approximate top. The product has a lower form, which a learned potential found and DFT relaxed, and the way to it wasn't calculated. The reaction energy is that form's.", "doubts": ["Some of these results are doubtful; see the notes after them."], "values": [{"quantity": "barrier, from the bound molecule to the approximate top", "eV": {"r²SCAN+rVV10": 1.36, "HSE06-D3(BJ)": 1.35, "optB88-vdW": 1.26, "rev-vdW-DF2": 1.2, "r²SCAN+rVV10 on a finer k-mesh": 1.33}, "agreement": "The slab's 4 methods with dispersion span 0.16 eV, or 12% of r²SCAN+rVV10's value."}, {"quantity": "energy of the approximate top, from the reactants apart", "eV": {"r²SCAN+rVV10": -0.34, "HSE06-D3(BJ)": 0.01, "optB88-vdW": -0.23, "rev-vdW-DF2": 0.05, "r²SCAN+rVV10 on a finer k-mesh": -0.34}, "agreement": "The slab's 4 methods with dispersion disagree on the sign, and span 0.39 eV, or 115% of r²SCAN+rVV10's value."}, {"quantity": "reaction energy with all the products on the surface, from the reactants apart", "eV": {"r²SCAN+rVV10": -1.53, "HSE06-D3(BJ)": -1.37, "optB88-vdW": -1.53, "rev-vdW-DF2": -1.18, "r²SCAN+rVV10 on a finer k-mesh": -1.51}, "agreement": "The slab's 4 methods with dispersion agree on the sign, and span 0.35 eV, or 23% of r²SCAN+rVV10's value."}], "notes": ["HSE06-D3(BJ)'s values are less sure, since the program warned of the path's start and the settled product (dispersion reference change)."], "states": [{"state": "the approximate top", "lengths_Å": {"H113–O123": 1.15, "Mo121–O97": 2.23, "O97–H113": 1.27}, "bonded_neighbours_Å": {"O97": "Cu89 1.83, Cu81 1.85, Mo121 2.23", "H113": "O123 1.15, Mo121 2.09", "Mo121": "O122 1.71, O123 1.87, O126 2.06, O140 2.07, O144 2.11, O130 2.14, O97 2.23, H113 2.09", "O123": "H113 1.15, Mo121 1.87"}, "bader_charges_e": {"O97": -1.17, "H113": 0.6, "Mo121": 2.73, "O123": -1.06}, "gap_eV": {"r²SCAN+rVV10": 0.37, "HSE06-D3(BJ)": 1.22}, "dipole_e_Å": 0.77}, {"state": "the settled product", "bonded_neighbours_Å": {"O102": "Cu94 1.81, Cu86 1.85, Mo121 1.85", "H118": "O123 0.97", "Mo121": "O122 1.69, O102 1.85, O123 1.92, O140 2.01, O130 2.05, O126 2.27", "O123": "H118 0.97, Mo121 1.92"}, "bader_charges_e": {"O102": -1.08, "H118": 0.6, "Mo121": 2.75, "O123": -1.12}, "gap_eV": {"r²SCAN+rVV10": 0.33, "HSE06-D3(BJ)": 0.92}, "dipole_e_Å": 0.39}], "notes_on_the_results": {"doubts": ["Its saddle is DFT's version of a proposed path's top, and wasn't joined to the reactants and the product, so a higher one may lie on the way."]}}], "other_sorts_that_were_searched": [{"sort": "scission of its Mo–acac bond", "equation": "MoO₂(acac)₂ → MoO₂(acac)* + acac*", "outcome": "The path has a hump, at which no saddle was found. Nor did the potential find a product that holds together."}], "rates": {"about": "Rates are by transition-state theory, from each named method's energies on r²SCAN+rVV10's structures, with a value for each temperature. The spread is the range of the methods' logarithms. rev-vdW-DF2 and optB88-vdW are close kin, so their agreement shows little. Gases are ideal, with their translation, rigid rotation, symmetry number and spin. Calculated vibrations are r²SCAN+rVV10's harmonic ones, of the whole molecule and of the surface's light atoms that it engages. A small imaginary one counts as real, and any under 50 cm⁻¹ is raised to that. Estimated vibrations come from a rule of ours, which turns a gas's rigid motions into soft vibrations and is fitted to calculated ones, so their prefactors are only typical ones. On 919 calculated states, most of them outside that fit, it misses the free energy's thermal part by 12% on average (about 13-fold in a rate at 280 °C), and by far more with bulky ligands, so it's shifted to match a like calculated state where there is one. Every site is taken to cover 0.2 nm², to match the calculated one, to ignore its neighbours and to trap each molecule that strikes it while it's empty. Desorption follows from that by detailed balance. “At once” marks a constant over kT/h, about 10¹³ s⁻¹, where this theory fails and no spread is given. A reaction's rate is how fast an unreacted site is converted for good, if that were its only reaction. A product can fall back until its by-product leaves, or until a further step uses it up, which is assumed to take a second. Only the time that a site spends unreacted is counted, so a rate can exceed that step's. The rate includes the wait for a molecule, so it can't exceed the collisions, and methods that all reach that limit may still differ on the barrier. Tunnelling, other conformers and a weakly bound molecule's free gliding are left out, so the spread isn't the whole error. These are single steps on an ideal face, and not rates of growth.", "celsius": [150, 250, 350, 450], "gas_pressure_Pa": 10, "log10_collisions_with_a_site_per_second": [4.2, 4.1, 4.1, 4.0], "the_whole_molecule": {"vibrations": "calculated", "entropy_of_adsorption_J_per_mol_K_at_250_C_and_1_bar": -245, "desorption": {"log10_prefactor_per_second_at_250_C": 20.7, "arrhenius_activation_energy_eV_at_250_C": {"r²SCAN+rVV10": 1.61, "rev-vdW-DF2": 1.06, "optB88-vdW": 1.41, "HSE06-D3(BJ)": 1.25}, "log10_rate_constant_per_second": {"r²SCAN+rVV10": [1.5, 5.2, 7.7, 9.4], "rev-vdW-DF2": [8.0, 10.4, 12.1, "at once"], "optB88-vdW": [3.9, 7.1, 9.3, 10.8], "HSE06-D3(BJ)": [5.8, 8.6, 10.6, 11.9], "spread": [6.5, 5.2, 4.4, null]}}, "log10_share_of_sites_taken_if_it_did_not_react": {"r²SCAN+rVV10": [0.0, -1.1, -3.6, -5.4], "rev-vdW-DF2": [-3.8, -6.3, -8.0, -9.2], "optB88-vdW": [-0.2, -3.0, -5.2, -6.8], "HSE06-D3(BJ)": [-1.6, -4.5, -6.5, -7.9], "spread": [3.8, 5.2, 4.4, 3.8]}}, "reactions": [{"equation": "O–H* + MoO₂(acac)₂ → O–MoO₂(acac)* + Hacac", "vibrations": "calculated", "over_its_transition_state_from_the_bound_molecule": {"log10_prefactor_per_second_at_250_C": 12.9, "arrhenius_activation_energy_eV_at_250_C": {"r²SCAN+rVV10": 0.72, "rev-vdW-DF2": 0.59, "optB88-vdW": 0.54, "HSE06-D3(BJ)": 0.3}, "log10_rate_constant_per_second": {"r²SCAN+rVV10": [4.3, 6.0, 7.1, 7.9], "rev-vdW-DF2": [5.9, 7.3, 8.2, 8.8], "optB88-vdW": [6.4, 7.7, 8.5, 9.1], "HSE06-D3(BJ)": [9.3, 10.0, 10.5, 10.8], "spread": [5.0, 4.0, 3.4, 2.9]}}, "log10_reverse_rate_constant_per_second": {"r²SCAN+rVV10": [4.3, 5.7, 6.7, 7.4], "rev-vdW-DF2": [3.5, 5.1, 6.1, 6.9], "optB88-vdW": [4.2, 5.6, 6.6, 7.3], "HSE06-D3(BJ)": [3.7, 5.2, 6.3, 7.0], "spread": [0.8, 0.6, 0.6, 0.5]}, "desorption_of_its_by_product": {"log10_prefactor_per_second_at_250_C": 17.5, "arrhenius_activation_energy_eV_at_250_C": {"r²SCAN+rVV10": 0.65, "rev-vdW-DF2": 0.52, "optB88-vdW": 0.72, "HSE06-D3(BJ)": 0.64}, "log10_rate_constant_per_second": {"r²SCAN+rVV10": [9.8, 11.3, 12.3, 13.0], "rev-vdW-DF2": [11.3, 12.5, "at once", "at once"], "optB88-vdW": [9.0, 10.6, 11.7, 12.5], "HSE06-D3(BJ)": [9.9, 11.4, 12.3, 13.0], "spread": [2.3, 1.9, null, null]}}, "log10_chance_that_a_colliding_molecule_reacts_before_it_leaves": {"r²SCAN+rVV10": [0.0, -0.1, -0.7, -1.5], "rev-vdW-DF2": [-2.1, -3.2, -3.9, -4.4], "optB88-vdW": [0.0, -0.1, -0.8, -1.7], "HSE06-D3(BJ)": [0.0, 0.0, -0.3, -1.1], "spread": [2.1, 3.2, 3.6, 3.3]}, "log10_rate_per_site_per_second_if_it_were_the_only_reaction": {"r²SCAN+rVV10": [3.9, 4.0, 3.4, 2.5], "rev-vdW-DF2": [2.1, 0.9, 0.2, -0.4], "optB88-vdW": [4.1, 4.0, 3.2, 2.3], "HSE06-D3(BJ)": [4.2, 4.1, 3.7, 2.9], "spread": [2.1, 3.2, 3.5, 3.3]}}, {"equation": "O–H* + MoO₂(acac)₂ → O–MoO(OH)(acac)₂*", "note": "An approximate top stands in for its transition state, so its rate is rough. By r²SCAN+rVV10 at 150 °C its product mostly falls back, so its rate rests on the assumed further step, and would be higher if that is quicker.", "vibrations": "calculated and estimated", "over_its_transition_state_from_the_bound_molecule": {"log10_prefactor_per_second_at_250_C": 13.7, "log10_rate_constant_per_second": {"r²SCAN+rVV10": [-1.1, 1.7, 3.6, 5.0], "rev-vdW-DF2": [0.7, 3.2, 4.9, 6.1], "optB88-vdW": [0.0, 2.6, 4.4, 5.7], "HSE06-D3(BJ)": [-1.0, 1.8, 3.7, 5.1], "spread": [1.8, 1.5, 1.3, 1.1]}}, "log10_rate_per_site_per_second_if_it_were_the_only_reaction": {"r²SCAN+rVV10": [-1.8, -2.5, -4.7, -6.4], "rev-vdW-DF2": [-3.4, -5.8, -7.6, -8.8], "optB88-vdW": [-0.3, -2.4, -4.7, -6.4], "HSE06-D3(BJ)": [-2.6, -3.9, -6.0, -7.5], "spread": [3.1, 3.4, 2.9, 2.4]}}]}, "notes_on_the_results": {"doubts": ["The bound molecule comes within 2.6 Å of its periodic image, so its energy includes that contact.", "D3's coefficients for Mo switch near these structures, by a step of about 0.13 eV for each such atom, so HSE06-D3(BJ)'s values are less sure."]}, "run_times": ["placing of the adsorbate's starts, by geometry alone: 6 s on 4 vCPUs (Intel Xeon).", "relaxations with a learned potential, and not DFT, 2 runs (151 atoms): 3 to 72 s each on one shared H100.", "anneals by molecular dynamics, and relaxations with a learned potential, and not DFT, 4 runs (136 to 151 atoms): 41 to 75 s each on one shared H100.", "search for poses with the learned potential PET-MAD-S 1.6.0 and D3 (151 atoms): 1,808 s on 16 vCPUs (AMD EPYC).", "r²SCAN+rVV10 relaxation, with the learned potential PET-MAD choosing the steps, 20 runs (120 to 151 atoms): 53 to 684 s each on 16 vCPUs (AMD EPYC, Intel Xeon).", "r²SCAN+rVV10 single point, with a search for lower electronic states, 30 runs (120 to 151 atoms): 114 to 4,034 s each on 16 vCPUs (AMD EPYC, Intel Xeon).", "r²SCAN+rVV10 relaxation of a molecule in the DFT code, with the learned potential PET-MAD choosing the steps (31 atoms): 45 s on 16 vCPUs (AMD EPYC).", "r²SCAN+rVV10 single point of a molecule in the DFT code, with a search for lower electronic states, 2 runs (31 atoms): 78 to 181 s each on 16 vCPUs (AMD EPYC, Intel Xeon).", "search for the step's paths with the learned potential PET-MAD and D3(BJ), 3 runs (151 atoms): 2,955 to 10,738 s each on 32 vCPUs (AMD EPYC, Intel Xeon).", "first guesses at the step's saddles with the learned potential PET-MAD and D3(BJ), 3 runs (151 atoms): 381 to 530 s each on 16 vCPUs (AMD EPYC).", "searches for saddles and their ends with a learned potential, and not DFT, 9 runs (151 atoms): 43 to 550 s each on one shared H100.", "turning groups about their bonds, with no energies, 3 runs: 2 to 3 s each on 4 vCPUs (AMD EPYC, Intel Xeon).", "checks of the proposed structures with the learned potential PET-MAD and D3(BJ), 3 runs (151 atoms): 390 to 434 s each on 8 vCPUs (AMD EPYC).", "r²SCAN+rVV10 search for saddles and their ends in the DFT code, with the learned potential PET-MAD choosing the steps, 3 runs (151 atoms): 1,575 to 10,943 s each on 32 vCPUs (AMD EPYC, Intel Xeon).", "r²SCAN+rVV10 search for saddles and their ends in the DFT code, with the learned potential PET-MAD choosing the steps, 3 runs (151 atoms): 3,715 to 18,080 s each on 16 vCPUs (Intel Xeon).", "r²SCAN+rVV10 relaxation of a molecule in the DFT code, with the learned potential PET-MAD choosing the steps, 2 runs (15 atoms): 57 to 107 s each on 8 vCPUs (Intel Xeon).", "r²SCAN+rVV10 single point of a molecule in the DFT code, with a search for lower electronic states, 4 runs (15 atoms): 37 to 74 s each on 8 vCPUs (AMD EPYC, Intel Xeon).", "rev-vdW-DF2 single point of a molecule in the DFT code, with a search for lower electronic states (31 atoms): 27 s on 16 vCPUs (AMD EPYC).", "optB88-vdW single point of a molecule in the DFT code, with a search for lower electronic states (31 atoms): 25 s on 16 vCPUs (AMD EPYC).", "HSE06-D3(BJ) single point of a molecule in the DFT code, with a search for lower electronic states (31 atoms): 61 s on 16 vCPUs (AMD EPYC).", "rev-vdW-DF2 single point of a molecule in the DFT code, with a search for lower electronic states, 2 runs (15 atoms): 29 to 37 s each on 8 vCPUs (AMD EPYC, Intel Xeon).", "optB88-vdW single point of a molecule in the DFT code, with a search for lower electronic states, 2 runs (15 atoms): 29 to 35 s each on 8 vCPUs (AMD EPYC, Intel Xeon).", "HSE06-D3(BJ) single point of a molecule in the DFT code, with a search for lower electronic states, 2 runs (15 atoms): 34 to 57 s each on 8 vCPUs (AMD EPYC, Intel Xeon).", "rev-vdW-DF2 single point, with a search for lower electronic states, 7 runs (120 to 151 atoms): 57 to 632 s each on 16 vCPUs (AMD EPYC, Intel Xeon).", "optB88-vdW single point, with a search for lower electronic states, 7 runs (120 to 151 atoms): 74 to 640 s each on 16 vCPUs (AMD EPYC, Intel Xeon).", "HSE06-D3(BJ) single point, with a search for lower electronic states (120 atoms): 23 s on one H200.", "rev-vdW-DF2 single points on 5 structures in the DFT code, with a search for lower electronic states (151 atoms): 1,515 s on 16 vCPUs (Intel Xeon).", "optB88-vdW single points on 5 structures in the DFT code, with a search for lower electronic states (151 atoms): 954 s on 16 vCPUs (Intel Xeon).", "HSE06-D3(BJ) single points on 5 structures in the DFT code, with a search for lower electronic states (151 atoms): 11,707 s on 16 vCPUs (Intel Xeon).", "r²SCAN+rVV10 single points on 5 structures in the DFT code, with a search for lower electronic states (151 atoms): 8,562 s on 16 vCPUs (Intel Xeon).", "search for the lowest product with the learned potential PET-MAD and D3(BJ), 2 runs (151 atoms): 614 to 675 s each on 16 vCPUs (AMD EPYC, Intel Xeon).", "HSE06-D3(BJ) single point, with a search for lower electronic states, 6 runs (136 to 151 atoms): 960 to 4,691 s each on 16 vCPUs (AMD EPYC, Intel Xeon).", "rev-vdW-DF2 single points on 3 structures in the DFT code, with a search for lower electronic states (151 atoms): 565 s on 16 vCPUs (Intel Xeon).", "optB88-vdW single points on 3 structures in the DFT code, with a search for lower electronic states (151 atoms): 319 s on 16 vCPUs (AMD EPYC).", "HSE06-D3(BJ) single points on 3 structures in the DFT code, with a search for lower electronic states (151 atoms): 5,306 s on 16 vCPUs (Intel Xeon).", "r²SCAN+rVV10 single points on 3 structures in the DFT code, with a search for lower electronic states (151 atoms): 6,809 s on 16 vCPUs (Intel Xeon).", "r²SCAN+rVV10 search near a path's top in the DFT code, with the learned potential PET-MAD choosing the steps (151 atoms): 504 s on 16 vCPUs (Intel Xeon).", "r²SCAN+rVV10 force constants by finite differences in the DFT code, 33 runs (31 to 151 atoms): 315 to 2,780 s each on 16 vCPUs (AMD EPYC, Intel Xeon).", "r²SCAN+rVV10 force constants by finite differences in the DFT code (15 atoms): 589 s on 8 vCPUs (AMD EPYC)."]}